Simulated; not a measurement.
{"formula": "InAl3Sb4", "space_group": "P-43m", "property": "Raman spectrum", "method": {"name": "harmonic modes at Γ, from force constants by displacements in r²SCAN+rVV10, and Born charges and Raman tensors by perturbation theory in r²SCAN, with Placzek's formula for a powder's areas at 532 nm and 300 K, off resonance", "program": "The DFT code, with our own scripts for the modes, their symmetries and their areas", "known_error": "In our tests on 40 insulators, half of 110 measured Raman lines were met within 1.4%, and nine in ten within 7%; the line of largest area was the one that is measured strongest in 8 of 10 crystals (whose spectra we took from memory), and no efficiency was set against a measured one."}, "notes": ["Strongest means of largest area. Widths aren't calculated, and a narrow line may stand taller.", "Only a few kinds of bond are examined in naming a mode's motion, so it may also stretch others.", "Polar modes are given at their transverse frequencies, with only the Raman area that is scattered within about 15 cm⁻¹ of those. Their longitudinal and oblique waves scatter at other frequencies, and are left out of the lines, the total and the shares.", "The values leave out spin–orbit coupling.", "The remaining notes are on the crystal's structure and ground state.", "Without spin–orbit coupling, a narrow gap in r²SCAN+rVV10 of a compound of Sb, Te, Hg or Tl can be too wide as well as too narrow.", "With spin–orbit coupling a gap in r²SCAN+rVV10 is usually too narrow, so it needn't be nearer the real one than the gap without."], "caution": "Some of these results are doubtful; see the notes after them.", "values": {"lines_allowed_by_symmetry": 6, "strongest_line_cm-1": 53, "strongest_line_percent_of_area": 26, "strongest_line_efficiency_1e-9_per_cm_per_sr": 1700, "total_efficiency_1e-9_per_cm_per_sr": 6600, "lines": [{"frequency_cm-1": 53, "symmetry": "T2", "area_percent_of_strongest": 100, "kinetic_energy_and_motion": "Sb 62%, In 29%"}, {"frequency_cm-1": 152, "symmetry": "E", "area_percent_of_strongest": "<1", "kinetic_energy_and_motion": "Sb 100%"}, {"frequency_cm-1": 155, "symmetry": "A1", "area_percent_of_strongest": 79, "kinetic_energy_and_motion": "Sb 100%"}, {"frequency_cm-1": 181, "symmetry": "T2", "area_percent_of_strongest": 85, "kinetic_energy_and_motion": "In 53%, Sb 46%; stretches In–Sb"}, {"frequency_cm-1": 308, "symmetry": "T2", "area_percent_of_strongest": 99, "kinetic_energy_and_motion": "Al 82%, Sb 18%; stretches Al–Sb"}, {"frequency_cm-1": 328, "symmetry": "T2", "area_percent_of_strongest": 25, "kinetic_energy_and_motion": "Al 97%; stretches Al–Sb"}], "optical_modes_by_where_symmetry_allows_them": {"Raman": "A1 + E", "Raman and infrared": "4T2", "neither Raman nor infrared": "2T1"}, "mean_electronic_permittivity": 11.0}, "structure": {"cell": {"a": 6.245}, "sites": [["In", "1a", 0, 0, 0], ["Al", "3c", 0, 0.5, 0.5], ["Sb", "4e", 0.2582, 0.2582, 0.2582]], "relaxed_in": "r²SCAN+rVV10", "starting_structure": "an ordered model of a disordered alloy, made by putting other elements into a structure from the Materials Project or the Crystallography Open Database and relaxing it with the learned potential PET-OMat"}, "ground_state": {"method": "r²SCAN+rVV10", "program": "dft", "energy_above_hull_meV_per_atom": 6, "magnetic_order": "none"}, "notes_on_the_results": {"notes": ["The line at 308 cm⁻¹ is 99% as strong as the strongest, so a small error could make them change places.", "With a least direct gap of only 1.18 eV in r²SCAN+rVV10, the Raman strengths are rough, and in our test a gap of 1.2 eV gave ZnO the wrong strongest line. They grow fast as a gap narrows, so any error in the gap shows in them, and a laser of 2.33 eV that is near the real gap, or above it, gives other strengths, by resonance.", "A separate calculation of its harmonic spectrum, by frozen waves, found no imaginary mode at its own wavevectors."]}, "run_times": {"this_property": ["r²SCAN+rVV10 finite-difference Γ-point phonons with their ground state (8 atoms, 5×5×5 k-mesh): 21 s on 16 vCPUs (AMD EPYC).", "r²SCAN DFPT permittivity and Born charges with their ground state (8 atoms, 5×5×5 k-mesh, 7×7×7 k-mesh for the density and further k-points of its own for the field's response): 26 s on 16 vCPUs (AMD EPYC).", "r²SCAN DFPT Raman tensors and χ⁽²⁾ with their ground state (8 atoms, 4×4×4 k-mesh, 8×8×8 k-mesh for the density and further k-points of its own for the field's response): 2.2 min on 16 vCPUs (AMD EPYC).", "Together these used 48 vCPU-minutes."]}}